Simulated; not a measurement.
{"formula": "AgPdF5", "space_group": "Immm", "property": "orbital make-up of the electronic states", "method": {"name": "r²SCAN, with Löwdin's projections of the states", "program": "our DFT code", "known_error": "In our tests on 61 crystals, our DFT code and VASP agreed within 0.05 eV on a centre and 1 point on a share nine times in ten, but another choice of orbitals often changes a share by 10 to 60% of itself, and typically moves a centre by 0.1 eV, or by 0.3 for an early metal's d and 0.7 for a metal's p."}, "notes": ["Our DFT code projects the states on free atoms' orbitals, made orthogonal by Löwdin's method, and our own script averages over energy, so counts and shares are approximate.", "A shell's centre is the mean energy of the middle 80% of its filled states, over all its element's atoms, and its marks are the means around their 10% and 90% points. Its count includes its share of the bonds, so a formally empty shell has one too.", "What a shell has below the lowest energy that is counted, as in the 2s bands of N, O and F, is left out, so its count can be short.", "Energies are from the Fermi level, and states are counted down to −12 eV. A shell may have gaps between its marks, so its centre is a mean and needn't be a level. Weight in a distant band can pull a mark far out, and the centre too.", "Densities of states are of both spins, and are converged to about 5%, except beside narrow peaks and in dips. Those at the Fermi level are averaged over about 0.1 eV, so beside a steep edge they take in its tail.", "The rest of the states lies in shells that aren't named, such as most elements' outer s, or in no orbital, as between the atoms. Most metals' empty p shells aren't projected on, so their neighbours' counts and shares take in part of that weight.", "The remaining notes are on the crystal's structure and ground state.", "Without a U, r²SCAN can turn an insulating oxide or halide with moments into a metal.", "r²SCAN can give a metal moments that are too large, or that the real one lacks, and can choose the wrong order."], "caution": "The crystal's structure or ground state is in some doubt; see the notes after the results.", "structure": {"cell": {"a": 3.987, "b": 6.517, "c": 8.118}, "sites": [["Ag", "2a", 0, 0, 0], ["Pd", "2c", 0.5, 0.5, 0], ["F", "2d", 0.5, 0, 0.5], ["F", "4h", 0, 0.2971, 0.5], ["F", "4i", 0, 0, 0.2595]], "relaxed_in": "r²SCAN", "starting_structure": "a calculated one from the Alexandria database"}, "values": {"filled_shells": {"Ag 4d": {"electrons_per_atom": 9.5, "centre_eV": -1.78, "lower_mark_eV": -4.2, "upper_mark_eV": -0.6}, "Pd 4d": {"electrons_per_atom": 7.7, "centre_eV": -3.35, "lower_mark_eV": -6.6, "upper_mark_eV": -0.8}, "F 2p": {"electrons_per_atom": 5.6, "centre_eV": -3.79, "lower_mark_eV": -6.1, "upper_mark_eV": -1.3}}, "states_at_the_fermi_level_per_eV_per_atom": 0.25, "mean_states_per_eV_per_atom_in_ranges_from_the_fermi_level": {"−1.5 to 0 eV": 0.97, "−0.3 to 0 eV": 0.37, "0 to 0.3 eV": 0.21, "0 to 1.5 eV": 0.13}, "shares_at_the_fermi_level_percent": {"Ag 4d": 42, "F 2p": 28, "Pd 4d": 25, "the rest": 5}, "states_at_the_fermi_level_per_eV_per_atom_of_its_element": {"Ag 4d": 0.74, "Pd 4d": 0.43, "F 2p": 0.096}}, "ground_state": {"method": "r²SCAN", "program": "our DFT code", "energy_above_hull_meV_per_atom": 22, "magnetic_order": "ferromagnetic", "kind_of_order_is_decided_in_this_method": false}, "notes_on_the_results": {"notes": ["Within 1.5 eV of the Fermi level the density of states, per eV and atom and averaged over about 0.1 eV, is highest (1.91) at −0.85 eV. It stays above half of that from −1.08 to −0.68 eV. Within 1.5 eV of the Fermi level it is lowest (0.071) at +0.90 eV.", "The remaining notes are on the crystal's structure and ground state.", "The magnetic order is undecided, since the lowest states are too close to rank with confidence."]}, "run_times": {"this_property": ["Our DFT code, r²SCAN single point with density of states (7 atoms, 10×10×10 k-mesh, 19×19×19 k-mesh for the density of states, spin-polarised): 61 s on 16 vCPUs (AMD EPYC)."]}}